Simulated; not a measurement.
{"formula": "SrCaH2Cl2", "space_group": "P4mm", "property": "orbital make-up of the electronic states", "method": {"name": "r²SCAN, with Löwdin's projections of the states", "program": "our DFT code", "known_error": "In our tests on 61 crystals, our DFT code and VASP agreed within 0.05 eV on a centre and 1 point on a share nine times in ten, but another choice of orbitals often changes a share by 10 to 60% of itself, and typically moves a centre by 0.1 eV, or by 0.3 for an early metal's d and 0.7 for a metal's p."}, "notes": ["Our DFT code projects the states on free atoms' orbitals, made orthogonal by Löwdin's method, and our own script averages over energy, so counts and shares are approximate.", "A shell's centre is the mean energy of the middle 80% of its filled states, over all its element's atoms, and its marks are the means around their 10% and 90% points. Its count includes its share of the bonds, so a formally empty shell has one too.", "Energies are from the valence-band top, and states are counted down to −12 eV, or −17 for Cl 3p. A shell may have gaps between its marks, so its centre is a mean and needn't be a level. Weight in a distant band can pull a mark far out, and the centre too.", "The shares of the highest filled and the lowest empty state are means over any states that are degenerate with them. Those within 0.3 eV can differ, since a flatter band nearby can outweigh that state.", "The rest of the states lies in shells that aren't named, such as most elements' outer s, or in no orbital, as between the atoms. Most metals' empty p shells aren't projected on, so their neighbours' counts and shares take in part of that weight.", "The empty d shells of Sr and Ca are projected on for the shares, and not for the counts.", "The d shells of Sr and Ca are wide enough to take in part of the neighbours' states, so their weight in the filled states can be too high.", "The remaining notes are on the crystal's structure and ground state.", "The gap in r²SCAN is typically 20 to 30% too narrow, by our tests."], "values": {"filled_shells": {"H 1s": {"electrons_per_atom": 1.7, "centre_eV": -0.67, "lower_mark_eV": -2.7, "upper_mark_eV": -0.1}, "Cl 3p": {"electrons_per_atom": 5.8, "centre_eV": -2.55, "lower_mark_eV": -3.6, "upper_mark_eV": -1.4}}, "shares_within_0.3_eV_of_the_valence_band_top_percent": {"H 1s": 58, "Sr 4d": 17, "Ca 3d": 15, "Cl 3p": 8, "the rest": 1}, "shares_within_0.3_eV_of_the_conduction_band_bottom_percent": {"Sr 4d": 49, "Ca 3d": 43, "Cl 3p": 1, "the rest": 7}, "shares_of_the_highest_filled_state_percent": {"H 1s": 59, "Sr 4d": 21, "Ca 3d": 20}, "shares_of_the_lowest_empty_state_percent": {"Sr 4d": 50, "Ca 3d": 43, "the rest": 7}}, "structure": {"cell": {"a": 3.969, "c": 6.899}, "sites": [["Sr", "1a", 0, 0, 0], ["Ca", "1b", 0.5, 0.5, 0.3968], ["H", "2c", 0.5, 0, 0.2094], ["Cl", "1a", 0, 0, 0.5445], ["Cl", "1b", 0.5, 0.5, 0.8414]], "relaxed_in": "r²SCAN", "starting_structure": "a calculated one from the Open Quantum Materials Database"}, "ground_state": {"method": "r²SCAN", "program": "our DFT code", "energy_above_hull_meV_per_atom": 13, "magnetic_order": "none"}, "run_times": {"this_property": ["Our DFT code, r²SCAN single point with density of states, 2 runs (6 atoms, 196 k-points, 1,568-point k-mesh for the density of states): 29 to 38 s each on 4 vCPUs (Intel Xeon).", "Of these, the runs added for the analysis of the shells (methods run: r²SCAN) used 1.9 vCPU-minutes.", "Of these, the runs added for the analysis of the band edges (methods run: r²SCAN) used 2.5 vCPU-minutes.", "A calculation may also rest on runs that weren't added for it."]}}